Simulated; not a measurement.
{"formula": "MoMn2GeN", "space_group": "P4/mbm", "property": "orbital make-up of the electronic states", "method": {"name": "r²SCAN, with Löwdin's projections of the states", "program": "our DFT code", "known_error": "In our tests on 61 crystals, our DFT code and VASP agreed within 0.05 eV on a centre and 1 point on a share nine times in ten, but another choice of orbitals often changes a share by 10 to 60% of itself, and typically moves a centre by 0.1 eV, or by 0.3 for an early metal's d and 0.7 for a metal's p."}, "notes": ["Our DFT code projects the states on free atoms' orbitals, made orthogonal by Löwdin's method, and our own script averages over energy, so counts and shares are approximate.", "A shell's centre is the mean energy of the middle 80% of its filled states, over all its element's atoms, and its marks are the means around their 10% and 90% points. Its count includes its share of the bonds, so a formally empty shell has one too.", "What a shell has below the lowest energy that is counted, as in the 2s bands of N, O and F, is left out, so its count can be short.", "Energies are from the Fermi level, and states are counted down to −12 eV, or −17 for Ge 4s. A shell may have gaps between its marks, so its centre is a mean and needn't be a level. Weight in a distant band can pull a mark far out, and the centre too.", "Densities of states are of both spins, and are converged to about 5%, except beside narrow peaks and in dips. Those at the Fermi level are averaged over about 0.1 eV, so beside a steep edge they take in its tail.", "The rest of the states lies in shells that aren't named, such as most elements' outer s, or in no orbital, as between the atoms. Most metals' empty p shells aren't projected on, so their neighbours' counts and shares take in part of that weight.", "The remaining notes are on the crystal's structure and ground state.", "r²SCAN can give a metal moments that are too large, or that the real one lacks, and can choose the wrong order."], "values": {"filled_shells": {"Mo 4d": {"electrons_per_atom": 5.2, "centre_eV": -3.03, "lower_mark_eV": -7.4, "upper_mark_eV": -0.5}, "Mn 3d": {"electrons_per_atom": 5.6, "centre_eV": -2.92, "lower_mark_eV": -5.8, "upper_mark_eV": -0.9}, "Ge 4s": {"electrons_per_atom": 1.4, "centre_eV": -10.03, "lower_mark_eV": -10.8, "upper_mark_eV": -6.0}, "Ge 4p": {"electrons_per_atom": 3.1, "centre_eV": -4.14, "lower_mark_eV": -6.3, "upper_mark_eV": -1.3}, "N 2p": {"electrons_per_atom": 4.2, "centre_eV": -6.62, "lower_mark_eV": -8.1, "upper_mark_eV": -3.4}}, "states_at_the_fermi_level_per_eV_per_atom": 0.5, "mean_states_per_eV_per_atom_in_ranges_from_the_fermi_level": {"−1.5 to 0 eV": 0.56, "−0.3 to 0 eV": 0.54, "0 to 0.3 eV": 0.55, "0 to 1.5 eV": 0.68}, "shares_at_the_fermi_level_percent": {"Mn 3d": 40, "Mo 4d": 40, "Ge 4p": 8, "N 2p": 3, "Ge 4s": 1, "the rest": 8}, "states_at_the_fermi_level_per_eV_per_atom_of_its_element": {"Mo 4d": 0.98, "Mn 3d": 0.49, "Ge 4s": 0.035, "Ge 4p": 0.2, "N 2p": 0.078}}, "structure": {"cell": {"a": 5.481, "c": 4.143}, "sites": [["Mo", "2a", 0, 0, 0], ["Mn", "4h", 0.2011, 0.7011, 0.5], ["Ge", "2d", 0, 0.5, 0], ["N", "2b", 0, 0, 0.5]], "relaxed_in": "r²SCAN", "starting_structure": "a calculated one, made by putting other elements into a structure from the Materials Project or the Crystallography Open Database and relaxing it with the learned potential PET-OMat"}, "ground_state": {"method": "r²SCAN", "program": "our DFT code", "energy_above_hull_meV_per_atom": 104, "magnetic_order": "antiferromagnetic"}, "notes_on_the_results": {"notes": ["Within 1.5 eV of the Fermi level the density of states, per eV and atom and averaged over about 0.1 eV, is highest (0.99) at +1.45 eV. Within 1.5 eV of the Fermi level it is lowest (0.32) at −0.70 eV."]}, "run_times": {"this_property": ["Our DFT code, r²SCAN single point with density of states (20 atoms, 245 k-points, 1,152-point k-mesh for the density of states, spin-polarised): 80 s on 16 vCPUs (AMD EPYC)."]}}